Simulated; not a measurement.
{"formula": "Tl3Cr2NpSe6", "space_group": "C2/m", "property": "magnetic ground state among collinear orders", "method": {"name": "r²SCAN+rVV10", "program": "dft", "known_error": "On compounds of Ce, Yb and the actinides in our tests, it told rightly whether a magnet has a net moment or is an antiferromagnet in 29 of 41, and gave moments to 30 of 43 that have no magnetic order."}, "notes": ["The moments are spins alone, and a site's is that within a sphere whose radius is about 0.4 of its atom's shortest bond.", "A label such as Se1 counts that element's sites, in the structure's order.", "The values with spin–orbit coupling rest on a further run, with no atom moved and the spins started along c. All the others leave it out. A small change in an actinide's spin doesn't show that the coupling matters little.", "The polarisation is averaged over about 0.1 eV.", "A partly filled 5f shell has several states in r²SCAN, and a calculation can end in one that is up to 0.1 eV per atom above the lowest, with another gap and another ranking of the magnetic orders.", "The moments on neptunium are the spins alone, without the orbital moment, which opposes the spin and is usually as large or larger. The real moments on neptunium, and their order, may be quite different, or they may vanish.", "Without a U, r²SCAN+rVV10 can turn an insulating sulfide or selenide with moments into a metal, as r²SCAN did GaV₄S₈ in our tests, though most such metals had no gap in HSE06 either.", "r²SCAN+rVV10 can give a metal moments that are too large, or that the real one lacks, and can choose the wrong order."], "caution": "Some of these results are doubtful; see the notes after them.", "structure": {"cell": {"a": 6.735, "b": 11.619, "c": 8.04, "beta": 106.42}, "sites": [["Tl", "2a", 0, 0, 0], ["Tl", "4g", 0, 0.3451, 0], ["Cr", "4h", 0, 0.1669, 0.5], ["Np", "2d", 0, 0.5, 0.5], ["Se", "4i", 0.1986, 0, 0.6862], ["Se", "8j", 0.2476, 0.3181, 0.695]], "relaxed_in": "r²SCAN+rVV10", "starting_structure": "a calculated one from the Alexandria database"}, "values": {"magnetic_order": "ferromagnetic", "kind_of_order_is_decided_in_this_method": false, "net_moment_μB_per_formula_unit": 10.0, "magnetisation_T": 0.39, "site_moments_μB": {"Cr": 3.07, "Np": 3.54, "Se1": -0.1, "Se2": -0.1}, "spin_polarisation_at_fermi_level_percent": 100, "whole_band_gap_of_the_insulating_spin_eV": 0.84, "with_spin_orbit": {"sizes_of_spin_moments_μB": {"Cr": 3.12, "Np": 3.27}, "net_spin_moment_μB_per_formula_unit": 9.85}, "without_it_on_the_same_k_points": {"sizes_of_spin_moments_μB": {"Cr": 3.07, "Np": 3.53}, "net_spin_moment_μB_per_formula_unit": 10.0}, "list_of_orders": [{"order": "spins opposed in all of the Cr–Np pairs at 3.84 Å, 2/3 of the Cr–Cr pairs at 3.87 Å and none at 8.06 Å", "energy_meV_per_magnetic_atom": -28}, {"order": "spins opposed in none of the Cr–Np pairs at 3.84 Å, 2/3 of the Cr–Cr pairs at 3.87 Å and none at 8.06 Å", "energy_meV_per_magnetic_atom": -25}, {"order": "spins opposed in all of the Cr–Np pairs at 3.84 Å, 2/3 of the Cr–Cr pairs at 3.87 Å and half at 8.06 Å", "energy_meV_per_magnetic_atom": -24}, {"order": "parallel spins", "energy_meV_per_magnetic_atom": 0}, {"order": "Cr opposed to Np (spins opposed in all of the Cr–Np pairs at 3.84 Å, none of the Cr–Cr pairs at 3.87 Å and none at 8.06 Å)", "energy_meV_per_magnetic_atom": 56}]}, "ground_state": {"method": "r²SCAN+rVV10", "program": "dft", "energy_above_hull_meV_per_atom": 36}, "notes_on_the_results": {"notes": ["By their coarse meshes of k-points, the list's energies can be several meV off.", "The magnetic order is undecided, since the states that were compared may fill their orbitals differently. The values are for the one that ends lowest.", "This is the lowest state found from 12 collinear starts. The list's distances and energies, per Cr or Np atom, are from rougher runs with fewer k-points, on the structure relaxed from parallel spins. With the two compared states relaxed and with the full k-points, the best other state lies 36 meV per Cr or Np atom higher. The list leaves out further states, from −22 up.", "The rougher runs and the final ones disagree by far more than their k-points explain, so they probably reached different fillings of the orbitals. So the differences from parallel spins in the list aren't couplings of the spins, and the order is in doubt.", "It is a half-metal, with its gap in the minority spin. r²SCAN puts the filled 5f levels of neptunium too high and the empty ones too low, which can close a gap, and then makes its magnetic order and spin polarisation unreliable.", "Spin–orbit coupling takes the ground state's density of states at the Fermi level from 0.18 to 0.35 per eV per atom."]}}